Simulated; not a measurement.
{"formula": "C8H6ClNO", "space_group": "P2_1/c", "property": "Bader charges", "method": {"name": "r²SCAN+rVV10, with Bader's analysis of the density", "program": "our DFT code", "known_error": "In our tests on over 100 crystals, our DFT code's and VASP's mean charges of an element differed by 0.01 e in the median, and by about 0.3 e at most, in perchlorates, where our DFT code's match a calculation with all the electrons."}, "notes": ["Sites are numbered by element in the order of the structure's list, and are given only where an element's atoms differ by 0.05 e or more.", "A Bader charge is not an oxidation state: in a salt it's usually smaller, and in an alloy it also counts how the atoms share the space.", "Our own script averages the atoms' charges, and gives any maximum of the density on a bond between two like atoms of a non-metal or metalloid to those atoms.", "The remaining notes are on the crystal's structure and ground state.", "In a crystal of molecules, the gap in r²SCAN+rVV10 was typically 35 to 45% narrower than by G₀W₀ in our tests."], "caution": "The crystal's structure or ground state is in some doubt; see the notes after the results.", "values": {"mean_charges_e": {"C": 0.24, "H": 0.16, "O": -1.26, "N": -1.36, "Cl": -0.27}, "charges_of_unlike_sites_e": {"C1": 0.39, "C2": 0.05, "C3": -0.01, "C4": -0.03, "C5": 0.03, "C6": -0.02, "C7": 1.51, "C8": 0.01, "H1": 0.08, "H2": 0.1, "H3": 0.08, "H4": 0.53, "H5": 0.06, "H6": 0.13}, "mean_basin_volumes_Å3": {"C": 9.5, "H": 5.9, "O": 18.0, "N": 13.2, "Cl": 31.9}}, "structure": {"cell": {"a": 3.97, "b": 12.295, "c": 14.463, "beta": 91.89}, "sites": [["C", "4e", 0.0143, 0.1018, 0.1505], ["C", "4e", 0.0772, 0.5468, 0.2708], ["C", "4e", 0.0784, 0.7099, 0.3674], ["C", "4e", 0.0602, 0.2417, 0.0414], ["C", "4e", 0.2582, 0.6065, 0.2074], ["C", "4e", 0.2637, 0.7344, 0.8036], ["C", "4e", 0.2469, 0.14, 0.0127], ["C", "4e", 0.3525, 0.714, 0.2217], ["H", "4e", -0.0109, 0.5374, 0.7414], ["H", "4e", 0.1331, 0.7388, 0.0118], ["H", "4e", 0.233, 0.189, 0.5449], ["H", "4e", 0.3267, -0.0108, 0.0763], ["H", "4e", 0.3437, 0.6512, 0.8166], ["H", "4e", 0.4964, 0.7565, 0.1707], ["O", "4e", 0.41, 0.1276, 0.9426], ["N", "4e", 0.2035, 0.0628, 0.0784], ["Cl", "4e", 0.3758, 0.542, 0.1059]], "relaxed_in": "r²SCAN+rVV10", "starting_structure": "a measured one from the Crystallography Open Database"}, "ground_state": {"method": "r²SCAN+rVV10", "program": "our DFT code", "energy_above_hull_meV_per_atom": 254, "magnetic_order": "none"}, "notes_on_the_results": {"notes": ["The remaining notes are on the crystal's structure and ground state.", "Its cell's a ends 7% shorter than in the measured structure from which it began. The calculation leaves out thermal and zero-point expansion."]}, "run_times": {"this_property": ["Our DFT code, r²SCAN+rVV10 single point with Bader charges (68 atoms, 56 k-points): 44 s on 16 vCPUs (Intel Xeon)."]}}